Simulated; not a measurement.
{"material": "amorphous SiO₂/largely crystalline HfO₂ with an oxide layer of 75% W and 25% Nb", "family": "dipole layers between amorphous silica and largely crystalline hafnia", "design": {"dopant": "W", "codopant": "Nb", "share": 25}, "added_cations_1e14_per_cm2": {"Nb": 1.81, "W": 5.44}, "method": "Learned potentials made this structure. NEP89 quenched the two films, and PET-MAD relaxed them, and then, with every mass set to 25 u, melted the middle of the stack at 5000 K, held it at 3200 K for 4.5 ps, cooled it to 1400 K in 9 ps and then to 100 K, and relaxed it. r²SCAN at 500 eV (PAW, Γ point, dipole correction) then relaxed it for up to 12 steps, towards 0.12 eV/Å. Atoms tagged 0 stayed where the potentials put them, and those tagged 2 moved as one body. The undoped stacks' and crystalline oxides' values were calculated beforehand in the DFT code, with the same PAW files. A threshold shift is the vacuum step of a blank, which is the same stack with a layer of HfO₂, less this stack's.", "check_against_measurements": "This method missed its check: for six elements, differences between mean shifts were 0.32 V off, where 0.25 was allowed and predicting no change gives 0.44. That supports a large change's direction, and not its size. The other quantities are unchecked. No measured shift was compared for Nb. No measured shift was compared for W.", "limits": "There is no silicon channel, gate metal or fixed charge, and the layer was put at the interface by hand. The potentials have no explicit long-range electrostatics. PET-MAD's energies favour large dipoles more than r²SCAN's do, so it probably exaggerates differences between layers. The slab's free faces can set its gap. The melt's height is fixed by an assumed volume for each oxide, which the added thickness mostly repeats.", "note": "This is one small glass. Its step scatters from glass to glass by 0.6 to 1.2 V, depending on the layer, so only the mean of many is a prediction. A state's shares are as the DFT code divides it among the atoms, and another division would give other shares.", "zero_of_the_shifts": "The blank only adds HfO₂ to HfO₂, which should shift nothing, yet its vacuum step lies 0.26 ± 0.05 V from that of the stack with no layer, for an unknown cause. So the zero of these shifts is unsure by about that much, and those from the blank were mostly more negative than the measured ones. This layer's mean shift is negative from the blank and positive from the stack with no layer, so the calculation doesn't show which way it moves a threshold.", "threshold_shift_of_all_cells_V": {"mean": -0.154, "standard_error": 0.077, "cells": 127, "mean_from_the_stack_with_no_layer": 0.11}, "r2SCAN": {"vacuum_step_hafnia_less_silica_eV": -1.064, "slab_gap_eV": 2.324, "highest_filled_state_shares": {"Si": 0.0, "O": 0.96, "Hf": 0.04, "W": 0.0, "Nb": 0.0}, "lowest_empty_state_shares": {"Si": 0.01, "O": 0.37, "Hf": 0.02, "W": 0.34, "Nb": 0.26}, "threshold_shift_V": -1.018, "largest_force_left_eV_per_angstrom": 0.095, "dopants": {"Nb": {"effective_coordination_number": 4.73, "oxygen_bond_angstrom": 1.925, "share_of_its_oxygens_on_Si": 0.5, "share_of_its_oxygens_on_Hf": 0.4}, "W": {"effective_coordination_number": 4.19, "oxygen_bond_angstrom": 1.819, "share_of_its_oxygens_on_Si": 0.15, "share_of_its_oxygens_on_Hf": 0.63}}, "Si_O_Si_bridges": 42, "oxygens_on_one_Si": 13, "O_O_bonds": 0}, "structure_from_the_learned_potentials": {"cell_angstrom": [10.5, 10.5, 30.0], "elements": "Si Si Si O O Si O Si O O O O O Si O Si O Si O O O Si O O Si O O O O O Si Si Si O Si Si O Si O O O O Si O Si O O O O O Si Si O O O Si Si O O O Si O O Si O O O O O O O O Hf O O O Hf O O O O O O O O O O O Hf Hf O O O O Hf O Hf Hf Hf Hf Hf O O O O Hf O Hf O Hf Hf O O O O Hf O O Hf O Hf Hf Hf O O Hf Hf O Hf Hf O O O O Hf O O O O O O O O O W O O O O O O O Nb O W O O O O O O O O Nb W O O O O O W W O O W", "tags": "1000001001111010101000100000111111001100000110100011111111101111011010001222122122122221111112211121212112121222112111222112211122122121112212211111111111111111111111111111111", "positions_angstrom": [[3.886, 6.336, 11.726], [4.351, 6.326, 8.6], [2.448, 8.462, 7.751], [2.838, 4.144, 5.911], [7.627, 9.33, 5.053], [5.653, 1.527, 7.5], [5.059, 9.048, 9.891], [7.677, 0.293, 5.747], [6.146, 0.677, 6.181], [0.065, 4.523, 12.861], [4.045, 7.925, 12.028], [3.828, 6.192, 10.117], [7.347, 10.281, 14.638], [7.079, 5.138, 5.853], [6.681, 7.791, 11.439], [1.261, 4.443, 6.161], [0.698, 2.255, 9.381], [0.442, 7.311, 6.102], [3.393, 0.335, 10.749], [1.574, 8.473, 6.367], [0.241, 3.421, 5.359], [9.214, 2.897, 5.676], [8.964, 6.835, 11.926], [8.537, 1.519, 5.017], [8.112, 7.9, 5.683], [5.745, 7.101, 8.441], [7.882, 7.853, 7.304], [10.353, 6.924, 7.552], [9.579, 4.254, 9.734], [0.44, 0.514, 11.4], [0.082, 7.545, 9.077], [5.374, 8.667, 11.421], [6.354, 9.043, 15.118], [1.583, 4.183, 10.617], [7.291, 6.694, 8.293], [4.309, 4.074, 6.589], [5.454, 10.057, 12.259], [9.444, 8.356, 11.52], [3.362, 9.729, 8.099], [4.557, 2.524, 6.902], [8.149, 4.062, 5.292], [8.451, 0.153, 7.165], [8.473, 1.536, 8.034], [9.575, 8.552, 9.896], [4.138, 10.257, 9.402], [7.405, 5.312, 7.445], [1.459, 8.371, 9.024], [3.285, 7.091, 7.665], [7.002, 2.208, 8.103], [9.685, 7.836, 5.249], [4.097, 0.418, 12.209], [9.113, 5.634, 10.558], [8.039, 6.4, 9.635], [5.232, 5.629, 12.289], [6.341, 7.82, 14.09], [10.161, 10.252, 12.628], [10.186, 1.518, 10.395], [8.965, 1.033, 9.482], [3.124, 0.11, 13.464], [4.376, 4.826, 8.024], [1.562, 4.494, 12.2], [5.009, 9.946, 15.433], [2.537, 5.758, 12.426], [0.612, 3.892, 9.292], [0.984, 4.418, 7.78], [5.045, 0.918, 8.836], [9.434, 10.221, 16.48], [9.368, 2.627, 7.274], [4.799, 1.068, 21.262], [7.318, 6.586, 5.119], [1.026, 5.926, 5.523], [5.529, 4.662, 5.664], [1.691, 9.967, 20.99], [3.815, 6.414, 23.161], [6.302, 1.168, 24.92], [3.815, 9.914, 23.162], [3.822, 2.706, 20.186], [6.344, 6.415, 22.963], [1.097, 6.41, 22.984], [1.826, 3.622, 19.534], [6.301, 4.666, 24.917], [3.503, 1.16, 24.981], [10.276, 0.886, 21.356], [8.742, 8.162, 24.983], [1.057, 4.661, 24.94], [6.302, 8.171, 24.913], [9.072, 2.907, 23.169], [5.807, 2.329, 19.093], [7.73, 9.344, 18.016], [2.63, 8.17, 18.754], [9.671, 6.959, 15.457], [4.762, 4.096, 14.272], [7.239, 0.77, 20.778], [6.344, 9.921, 22.959], [2.354, 6.411, 24.564], [3.662, 9.838, 19.838], [2.12, 5.849, 21.035], [7.805, 1.794, 19.182], [10.189, 1.159, 23.463], [5.163, 1.457, 17.356], [7.595, 9.912, 24.548], [10.27, 8.582, 21.333], [1.099, 9.912, 22.983], [7.269, 8.877, 20.002], [3.124, 4.743, 16.556], [2.354, 2.91, 24.563], [6.125, 3.086, 16.481], [10.186, 4.659, 23.466], [2.358, 7.976, 20.858], [7.595, 6.412, 24.55], [2.354, 9.912, 24.564], [9.071, 9.91, 23.167], [9.053, 0.104, 19.051], [1.098, 7.876, 17.241], [6.346, 2.91, 22.961], [0.855, 10.432, 17.186], [0.37, 4.747, 21.357], [9.03, 7.689, 18.139], [7.594, 2.908, 24.55], [3.502, 8.161, 24.98], [4.933, 4.664, 23.444], [0.474, 2.814, 20.793], [8.818, 9.847, 20.938], [1.099, 2.906, 22.981], [3.817, 2.913, 23.165], [6.938, 6.418, 12.834], [1.775, 3.58, 17.589], [1.317, 10.012, 15.244], [4.932, 8.165, 23.442], [4.934, 1.164, 23.443], [0.122, 6.331, 10.152], [1.058, 8.163, 24.941], [8.741, 4.658, 24.981], [4.96, 4.887, 18.705], [10.188, 8.162, 23.466], [5.122, 8.439, 21.291], [2.241, 1.5, 20.799], [9.325, 2.905, 19.666], [1.058, 1.163, 24.94], [8.744, 1.158, 24.982], [3.138, 7.952, 14.901], [9.072, 6.411, 23.171], [3.501, 4.663, 24.978], [1.157, 9.712, 19.074], [7.464, 4.25, 16.003], [5.749, 10.174, 18.58], [4.635, 1.953, 12.552], [6.878, 8.473, 16.507], [0.279, 8.725, 12.475], [8.228, 5.184, 17.237], [0.38, 5.054, 17.288], [5.899, 5.628, 16.153], [8.849, 3.564, 12.839], [2.257, 6.228, 19.093], [3.801, 2.751, 13.98], [9.456, 2.43, 11.558], [3.795, 1.842, 15.537], [3.645, 4.504, 21.181], [4.238, 7.448, 17.684], [0.919, 1.878, 17.117], [7.32, 0.924, 17.204], [8.713, 2.859, 16.056], [9.942, 0.669, 13.949], [8.575, 0.972, 15.303], [3.089, 9.62, 15.166], [8.68, 9.712, 12.073], [7.898, 2.326, 13.785], [2.227, 3.295, 13.193], [3.509, 2.353, 18.171], [7.812, 4.944, 14.296], [10.17, 6.748, 17.071], [5.471, 9.966, 20.47], [7.97, 4.745, 11.637], [2.966, 9.902, 17.076], [4.508, 5.708, 17.272]]}, "structure_after_r2SCAN": {"cell_angstrom": [10.5, 10.5, 30.0], "elements": "Si Si Si O O Si O Si O O O O O Si O Si O Si O O O Si O O Si O O O O O Si Si Si O Si Si O Si O O O O Si O Si O O O O O Si Si O O O Si Si O O O Si O O Si O O O O O O O O Hf O O O Hf O O O O O O O O O O O Hf Hf O O O O Hf O Hf Hf Hf Hf Hf O O O O Hf O Hf O Hf Hf O O O O Hf O O Hf O Hf Hf Hf O O Hf Hf O Hf Hf O O O O Hf O O O O O O O O O W O O O O O O O Nb O W O O O O O O O O Nb W O O O O O W W O O W", "tags": "1000001001111010101000100000111111001100000110100011111111101111011010001222122122122221111112211121212112121222112111222112211122122121112212211111111111111111111111111111111", "positions_angstrom": [[3.976, 6.345, 11.725], [4.351, 6.326, 8.6], [2.448, 8.462, 7.751], [2.838, 4.144, 5.911], [7.627, 9.33, 5.053], [5.653, 1.527, 7.5], [5.057, 9.037, 9.895], [7.677, 0.293, 5.747], [6.146, 0.677, 6.181], [0.189, 4.527, 12.888], [4.145, 7.923, 12.058], [3.845, 6.211, 10.12], [7.569, 10.297, 14.592], [7.079, 5.138, 5.853], [6.766, 7.839, 11.436], [1.261, 4.443, 6.161], [0.76, 2.264, 9.346], [0.442, 7.311, 6.102], [3.459, 0.37, 10.762], [1.574, 8.473, 6.367], [0.241, 3.421, 5.359], [9.214, 2.897, 5.676], [9.02, 6.842, 11.912], [8.537, 1.519, 5.017], [8.112, 7.9, 5.683], [5.745, 7.101, 8.441], [7.882, 7.853, 7.304], [10.353, 6.924, 7.552], [9.627, 4.245, 9.727], [0.534, 0.492, 11.303], [0.097, 7.536, 9.068], [5.438, 8.688, 11.417], [6.567, 9.079, 15.122], [1.641, 4.178, 10.628], [7.291, 6.694, 8.293], [4.309, 4.074, 6.589], [5.552, 10.087, 12.229], [9.495, 8.359, 11.494], [3.362, 9.729, 8.099], [4.557, 2.524, 6.902], [8.149, 4.062, 5.292], [8.451, 0.153, 7.165], [8.473, 1.536, 8.034], [9.578, 8.536, 9.868], [4.15, 10.253, 9.401], [7.405, 5.312, 7.445], [1.47, 8.365, 9.026], [3.285, 7.091, 7.665], [7.002, 2.208, 8.103], [9.685, 7.836, 5.249], [4.239, 0.506, 12.178], [9.144, 5.621, 10.533], [8.044, 6.378, 9.632], [5.344, 5.641, 12.237], [6.475, 7.845, 14.105], [10.288, 10.244, 12.55], [10.249, 1.527, 10.361], [8.996, 1.067, 9.481], [3.32, 0.294, 13.492], [4.376, 4.826, 8.024], [1.677, 4.482, 12.218], [5.257, 10.015, 15.484], [2.646, 5.75, 12.438], [0.664, 3.897, 9.299], [0.984, 4.418, 7.78], [5.068, 0.9, 8.83], [9.689, 10.183, 16.382], [9.368, 2.627, 7.274], [5.376, 1.223, 21.202], [7.318, 6.586, 5.119], [1.026, 5.926, 5.523], [5.529, 4.662, 5.664], [2.376, 10.224, 21.008], [4.292, 6.564, 23.098], [6.779, 1.318, 24.857], [4.292, 10.064, 23.1], [4.401, 2.941, 20.106], [6.821, 6.565, 22.9], [1.574, 6.56, 22.921], [2.373, 3.791, 19.494], [6.778, 4.816, 24.854], [3.98, 1.31, 24.918], [10.847, 1.016, 21.283], [9.219, 8.312, 24.92], [1.534, 4.811, 24.877], [6.779, 8.321, 24.85], [9.548, 3.057, 23.106], [6.322, 2.445, 19.0], [8.146, 9.416, 17.921], [3.083, 8.34, 18.766], [10.158, 6.948, 15.49], [4.919, 4.124, 14.235], [7.843, 0.926, 20.668], [6.821, 10.071, 22.896], [2.831, 6.561, 24.501], [4.188, 10.014, 19.809], [2.632, 6.043, 21.038], [8.344, 1.934, 19.08], [10.666, 1.309, 23.4], [5.572, 1.538, 17.324], [8.072, 10.062, 24.485], [10.654, 8.572, 21.311], [1.575, 10.062, 22.92], [7.792, 9.064, 19.963], [3.48, 4.873, 16.578], [2.83, 3.06, 24.5], [6.45, 3.117, 16.357], [10.663, 4.809, 23.403], [2.874, 8.153, 20.866], [8.072, 6.562, 24.487], [2.83, 10.062, 24.501], [9.548, 10.06, 23.104], [9.631, 0.199, 18.848], [1.422, 8.008, 17.366], [6.823, 3.06, 22.898], [1.026, 10.491, 17.351], [0.885, 4.901, 21.295], [9.335, 7.71, 18.11], [8.071, 3.058, 24.486], [3.979, 8.311, 24.917], [5.41, 4.814, 23.381], [1.023, 2.978, 20.759], [9.449, 9.98, 20.821], [1.576, 3.056, 22.918], [4.294, 3.063, 23.102], [7.032, 6.449, 12.81], [2.181, 3.62, 17.586], [1.559, 10.305, 15.368], [5.409, 8.315, 23.379], [5.411, 1.314, 23.38], [0.153, 6.319, 10.134], [1.535, 8.313, 24.878], [9.218, 4.808, 24.918], [5.262, 4.87, 18.781], [10.664, 8.312, 23.403], [5.646, 8.585, 21.227], [2.835, 1.728, 20.795], [9.866, 3.003, 19.619], [1.535, 1.313, 24.878], [9.221, 1.308, 24.919], [3.25, 8.168, 14.898], [9.549, 6.561, 23.108], [3.978, 4.813, 24.916], [1.621, 9.871, 19.215], [7.804, 4.287, 15.962], [6.229, 10.28, 18.528], [4.824, 2.035, 12.462], [7.19, 8.538, 16.484], [0.367, 8.707, 12.401], [8.58, 5.182, 17.219], [0.78, 5.117, 17.4], [6.215, 5.656, 16.237], [8.975, 3.584, 12.837], [2.785, 6.382, 19.088], [3.986, 2.758, 13.94], [9.585, 2.438, 11.559], [4.036, 1.884, 15.524], [4.157, 4.689, 21.188], [4.684, 7.558, 17.698], [1.242, 1.92, 17.299], [7.735, 1.03, 17.117], [9.083, 2.935, 15.925], [10.153, 0.667, 13.871], [8.814, 0.973, 15.251], [3.293, 9.821, 15.244], [8.778, 9.736, 12.052], [8.029, 2.344, 13.788], [2.378, 3.293, 13.197], [3.962, 2.436, 18.136], [8.019, 5.028, 14.257], [10.571, 6.797, 17.131], [6.029, 10.112, 20.428], [8.066, 4.734, 11.628], [3.216, 9.957, 17.154], [4.845, 5.781, 17.368]]}, "run_times": ["melt and quench of 2 cells with the learned potential PET-MAD, 64 runs (175 atoms): 2,221 to 6,387 s each on 4 vCPUs (AMD EPYC, Intel Xeon).", "r²SCAN relaxation, 128 runs (175 atoms): 112 to 1,471 s each on 16 vCPUs (AMD EPYC, Intel Xeon).", "HSE06 single point, 4 runs (175 atoms): 628 to 1,194 s each on 16 vCPUs (AMD EPYC, Intel Xeon)."]}